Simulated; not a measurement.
{"formula": "AgRhMo2O8", "space_group": "P-3m1", "property": "spin–orbit splittings at the band edges", "method": {"name": "r²SCAN with spin–orbit coupling", "program": "dft", "known_error": "In our tests on 11 semiconductors with no atom heavier than tellurium, r²SCAN's split-off energies were typically 5% under the measured ones (in Carrier and Wei, arXiv:cond-mat/0403409), while its gaps are usually too narrow, and its spin splittings have had only one test against measurement (Sakano et al., arXiv:1205.3005)."}, "notes": ["The bands, and so the gap, were made self-consistent with spin–orbit coupling, with no atom moved.", "The crystal has an inversion, which with time reversal keeps every level twofold, so no band's spins are split.", "Coordinates of k are in the reciprocal axes of the conventional cell.", "The remaining notes are on the crystal's structure and ground state.", "r²SCAN puts Cu's and Ag's filled d levels too high, so such a compound's gap is typically 0.8 to 1.5 eV too narrow, and can close."], "structure": {"cell": {"a": 5.683, "c": 6.39}, "sites": [["Ag", "1a", 0, 0, 0], ["Rh", "1b", 0, 0, 0.5], ["Mo", "2d", "1/3", "2/3", 0.2257], ["O", "2d", "1/3", "2/3", 0.9572], ["O", "6i", 0.1607, 0.8393, 0.3119]], "relaxed_in": "r²SCAN", "starting_structure": "a calculated one from the Alexandria database"}, "values": {"r²SCAN_gap_without_the_coupling_eV": 1.92, "r²SCAN_gap_with_the_coupling_eV": 1.91, "valence_top_at": "M", "conduction_bottom_at": "near k = (0.19, 0.2, 0.05)", "valence_spin_splitting_meV": 0, "valence_spin_splitting_coefficient_α_eV_Å": 0, "conduction_spin_splitting_meV": 0, "conduction_spin_splitting_coefficient_α_eV_Å": 0}, "ground_state": {"method": "r²SCAN", "program": "dft", "energy_above_hull_meV_per_atom": 49, "magnetic_order": "none"}, "notes_on_the_results": {"notes": ["Without the coupling, neither edge is a threefold level that lies clear of the other bands, so no split-off energy is given."]}, "run_times": {"this_property": ["r²SCAN+SOC single point with band energies (12 atoms, 4×4×4 k-mesh, with a search for the band edges over many further k-points): 12 s on 16 vCPUs (AMD EPYC)."]}}